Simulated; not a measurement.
{"formula": "LaCuCmO4", "space_group": "I4mm", "property": "relaxed structure and formation energy", "method": {"name": "r²SCAN", "program": "dft", "known_error": "On compounds of Pa to Cm in our tests, with or without rVV10, it missed over 50 measured formation enthalpies by 0.07 to 0.08 eV per atom and 147 volumes by 2.2% on average."}, "notes": ["DFT took every step of the relaxation. No distortion of lower symmetry was looked for, except any that an order of spins or orbitals brings, so the crystal may be unstable against one.", "The values with spin–orbit coupling rest on a further run, with no atom moved and the spins started along c. All the others leave it out. With Pa to Cm we haven't tested the coupling's effect on the formation energy against measurement, and it can differ much between functionals and between programs.", "The hull is built from a list of measured and predicted phases of these elements, in the same method. Most of those were relaxed by a learned potential and then loosely by DFT, which in a few left the potential's cell as it was.", "In our tests the cohesive energies of 22 transition metals missed by 0.4 eV per atom on average, and a compound carries its elements' errors in proportion.", "In our tests the cohesive energies of Th to Cm missed by up to 1 eV per atom.", "The density takes Cm's mass number as 247.", "A label such as O1 counts that element's sites, in the structure's order.", "Rough estimates, from structures that learned potentials relaxed, put some other structures of this formula higher, and DFT didn't calculate them.", "Nearly all the compounds of Cm from which the hull is built are copies of like elements' compounds, so a missing competing phase is likelier than usual.", "r²SCAN binds monovalent Cu in oxides too weakly against divalent Cu and the metal, by about 0.1 eV for each Cu atom in our test against measurement. So it makes Cu₂O unstable against CuO and Cu, though the real one is stable.", "Curium has no stable isotope, so this crystal is radioactive.", "Without a U, r²SCAN can turn an insulating oxide or halide with moments into a metal.", "r²SCAN can give a metal moments that are too large, or that the real one lacks, and can choose the wrong order."], "values": {"formation_energy_eV_per_atom": -2.802, "energy_above_hull_meV_per_atom": 2, "cohesive_energy_eV_per_atom": 6.08, "band_gap_eV": 0.0, "states_at_fermi_level_per_eV_per_atom": null, "unenhanced_sommerfeld_coefficient_mJ_per_K2_per_mol_of_atoms": null, "density_g_per_cm3": 8.82, "volume_Å3_per_atom": 13.82, "magnetic_order": "antiferromagnetic", "kind_of_order_is_decided_in_this_method": true, "net_moment_μB_per_formula_unit": 0.0, "formation_energy_with_spin_orbit_eV_per_atom": -2.795, "band_gap_with_spin_orbit_eV": 0.0, "states_at_fermi_level_with_spin_orbit_per_eV_per_atom": null, "dimensions_of_bonding": 3, "is_polar": true, "nearest_neighbours_Å": {"Cu–O": 1.98, "Cm–O": 2.32, "La–O": 2.37}, "neighbours": {"La": "8 O (4 at 2.37 and 4 at 2.71 Å) [LaO₈ cube]", "Cu": "4 O at 1.98 Å [CuO₄ square]", "Cm": "8 O (4 at 2.32 and 4 at 2.68 Å) [CmO₈ cube]", "O1": "2 Cm at 2.32 Å and 2 La at 2.37 Å", "O2": "2 Cu at 1.98 Å (178° apart), 2 Cm at 2.68 Å and 2 La at 2.71 Å"}, "shortest_distances_of_other_pairs_Å": {"Cu–Cm": 3.32, "La–Cu": 3.37, "La–Cm": 3.66, "La–La": 3.96, "Cu–Cu": 3.96, "Cm–Cm": 3.96}, "lowest_mixture_of_other_formulas": [{"formula": "CuCm2O4", "space_group": "I4/mmm", "share_of_atoms": 0.5, "formation_energy_eV_per_atom": -2.732, "structure_is_by_analogy": true}, {"formula": "La2CuO4", "space_group": "I4/mmm", "share_of_atoms": 0.5, "formation_energy_eV_per_atom": -2.874, "structure_is_from": "the Materials Project"}], "energy_above_that_mixture_meV_per_atom": 2}, "structure": {"cell": {"a": 3.956, "c": 12.364}, "sites": [["La", "2a", 0, 0, 0], ["Cu", "2a", 0, 0, 0.3477], ["Cm", "2a", 0, 0, 0.7037], ["O", "4b", 0, 0.5, 0.1063], ["O", "4b", 0, 0.5, 0.3501]], "relaxed_in": "r²SCAN", "before_relaxation": {"source": "a guess, made by putting other elements into another crystal's structure, with its cell estimated from like compounds, by learned potentials and a fit to DFT's volumes", "space_group": "I4mm", "cell": {"a": 3.949, "c": 12.36}, "sites": [["La", "2a", 0, 0, 0], ["Cu", "2a", 0, 0, 0.3482], ["Cm", "2a", 0, 0, 0.7003], ["O", "4b", 0, 0.5, 0.1022], ["O", "4b", 0, 0.5, 0.3479]]}}, "notes_on_the_results": {"notes": ["Through its 8 O, La shares a face with 1 Cm, edges with 4 La, 4 Cu and 4 Cm, and corners with 4 Cm. Through its 4 O, Cu shares edges with 4 La and 4 Cm, and corners with 4 Cu (Cu–O–Cu 178°). Through its 8 O, Cm shares a face with 1 La, edges with 4 La, 4 Cu and 4 Cm, and corners with 4 La.", "The formation energy is relative to double hcp La, fcc Cu, antiferromagnetic distorted double hcp Cm and O₂ molecules.", "The relaxed crystal is itself among the listed phases, one built by analogy with a form of LaNdCuO₄.", "It has no gap, as the valence and conduction bands overlap, by at least 0.17 eV.", "With spin–orbit coupling it has no gap, as the valence and conduction bands overlap by at least 0.17 eV. Without it there is none, as they overlap by at least 0.17 eV. The two overlaps come from different k-points, so a change in them needn't all be the coupling's.", "No value is given for the states at the Fermi level or the Sommerfeld coefficient, since the states vary too steeply with energy there for an average to describe them."]}, "run_times": {"relaxation_and_ground_state": ["r²SCAN single point, 11 runs (spin-polarised): from 26 s (7 atoms, 100 k-points) to 2.2 min (7 atoms, 972 k-points) on 4 vCPUs (Intel Xeon), summing to 14 min.", "r²SCAN single point, 5 runs (spin-polarised): from 27 s (14 atoms, 144 k-points, light settings) to 6.7 min (28 atoms, 64 k-points, light settings) on 16 vCPUs (Intel Xeon), summing to 14 min.", "r²SCAN relaxation, 3 runs (spin-polarised): from 1.8 min (7 atoms, 400 k-points, 9 steps) to 15 min (28 atoms, 120 k-points, 5 steps) on 16 vCPUs (Intel Xeon), summing to 18 min.", "r²SCAN single point with band energies, 4 runs (14 atoms, 504 k-points, spin-polarised): from 1.7 min (bands at 319 k-points) to 3.6 min (bands at 211 k-points) on 16 vCPUs, summing to 10 min.", "r²SCAN single point with density of states (14 atoms, 162 k-points, 1,296-point k-mesh for the density of states, spin-polarised): 2.0 min on 16 vCPUs (Intel Xeon).", "r²SCAN+SOC single point with density of states (14 atoms, 162 k-points, 1,296-point k-mesh for the density of states): 8.6 min on 16 vCPUs (Intel Xeon).", "r²SCAN+SOC single point with band energies (14 atoms, 162 k-points, bands at 12 k-points): 4.0 min on 16 vCPUs (Intel Xeon).", "Together these used 16 vCPU-hours."]}}